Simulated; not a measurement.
{"formula": "HfTiO4", "space_group": "P2_12_12", "property": "second-order optical susceptibility", "method": {"name": "r²SCAN perturbation theory to third order, for the electrons at low frequency with the ions held", "program": "The DFT code, with our own scripts for the figures over directions", "known_error": "In our tests on 17 crystals with gaps over 1.5 eV in r²SCAN, a main entry was typically 15% from the one measured with infrared light and at worst 3 times it, in NaNO₂, and small entries were far rougher."}, "notes": ["The response has local fields but no excitons, and keeps r²SCAN's own gap, which is about 3.1 eV on its k-mesh, though a mesh can miss the band edges.", "d is half of χ⁽²⁾, in Voigt's notation with x, y and z along a, b and c. Symmetry, and Kleinman's at low frequency, gives the entries that aren't listed, and all change sign in the inverted crystal.", "A powder's d is Kurtz and Perry's root mean square over orientations, which ignores phase matching. The largest d is a size, without its sign.", "Miller's ratio is the powder's d over the cube of the mean linear susceptibility.", "The values leave out spin–orbit coupling.", "The remaining notes are on the crystal's structure and ground state.", "In a wide-gap oxide of Ti, V, Nb, Ta, Mo or W, the gap in r²SCAN is typically 0 to 15% below the measured edge of absorption, by our tests."], "structure": {"cell": {"a": 4.707, "b": 5.083, "c": 5.635}, "sites": [["Hf", "2a", 0, 0, 0.0805], ["Ti", "2b", 0, 0.5, 0.4276], ["O", "4c", 0.2192, 0.3393, 0.147], ["O", "4c", 0.2358, 0.8246, 0.3748]], "relaxed_in": "r²SCAN", "starting_structure": "a calculated one from the Materials Project"}, "values": {"powder_d_pm_per_V": 2.48, "largest_d_with_pump_and_harmonic_polarised_alike_pm_per_V": 3.38, "light_polarised_for_that_d": "at θ = 55° from z and φ = 45° from x", "d_pm_per_V": {"d14": -2.93}, "refractive_indices_for_light_polarised": {"along a": 2.394, "along b": 2.384, "along c": 2.269}, "miller_ratio_pm_per_V": 0.027}, "measured": ["Measured on HfTiO4 (orthorhombic, Pbcn): refractive index 2.2 (film, at 550 nm, annealed, XPS Hf:Ti 0.38:0.62).", "Measured on HfTiO4 (orthorhombic, Pbcn): refractive index 2.08 (film, at 550 nm, as deposited, XPS Hf:Ti 0.48:0.52)."], "ground_state": {"method": "r²SCAN", "program": "dft", "energy_above_hull_meV_per_atom": 44, "magnetic_order": "none"}, "notes_on_the_results": {"notes": ["The remaining notes are on the crystal's structure and ground state.", "Another structure of this formula, one from the Materials Project in space group P1, lies 15 meV per atom below the crystal."]}, "run_times": {"this_property": ["r²SCAN DFPT Raman tensors and χ⁽²⁾ with their ground state (12 atoms, 36 k-points, 80-point k-mesh for the density and further k-points of its own for the field's response): 6 s on one H100 GPU."]}}